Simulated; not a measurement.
{"formula": "Ca2Zn15Ga2", "space_group": "R-3m", "property": "plasma frequency and Fermi velocity", "method": {"name": "r²SCAN", "program": "The DFT code and BoltzTraP2 26.3.1", "known_error": "In our tests on 28 metals, its plasma frequencies missed the measured ones by 13% in the median and were mostly too high, most of all in the magnets Fe and FeSn, at 1.7 and 2.6 times the measured."}, "notes": ["BoltzTraP2 interpolated the bands from 12546 irreducible k-points. The sums over the Fermi surface are at 300 K, without spin–orbit coupling. The plasma frequency is Drude's, unscreened. All electrons are taken to have one mean free path λ, which isn't calculated. Correlations that make electrons heavier are left out."], "values": {"plasma_frequency_eV": 4.54, "rms_fermi_velocity_1e5_m_per_s": 7.5, "resistivity_times_mean_free_path_1e-16_ohm_m2": 19.3, "lowest_plasma_frequency_eV": 4.52, "highest_plasma_frequency_eV": 4.55, "resistivity_times_mean_free_path_along_best_axis_1e-16_ohm_m2": 18.9, "resistivity_times_mean_free_path_along_worst_axis_1e-16_ohm_m2": 20.0}, "structure": {"cell": {"a": 9.006, "c": 12.978}, "sites": [["Ca", "6c", 0, 0, 0.3365], ["Zn", "9d", 0.5, 0, 0.5], ["Zn", "18f", 0.3039, 0, 0], ["Zn", "18h", 0.1626, 0.8374, 0.4902], ["Ga", "6c", 0, 0, 0.0983]], "relaxed_in": "r²SCAN", "starting_structure": "a calculated one from the Alexandria database"}, "ground_state": {"method": "r²SCAN", "program": "dft", "energy_above_hull_meV_per_atom": 38, "magnetic_order": "none"}, "notes_on_the_results": {"notes": ["The plasma frequency is 4.55 eV in the ab plane and 4.52 along c, with a root mean square of 4.54. On their own k-mesh, these sums have 0.22 states per eV and atom at the Fermi level.", "The resistivity times λ is 18.9 × 10⁻¹⁶ Ω m² in the ab plane and 20.0 along c, with a harmonic mean of 19.3."]}, "run_times": {"this_property": ["r²SCAN single point with band energies, 19 runs (19 atoms, 175 k-points): from 8 s (bands at 35 k-points) to 5.9 min (bands at 1,992 k-points) on 16 vCPUs, summing to 29 min.", "BoltzTraP2, band interpolation and Boltzmann transport, 5 runs (19 atoms): from 4 s (5 bands, 35 irreducible k-points) to 16 s (6 bands, 1,353 irreducible k-points) on 4 vCPUs (Intel Xeon), summing to 38 s.", "BoltzTraP2, band interpolation and Boltzmann transport, 2 runs (19 atoms, 6 bands): 58 s (3,984 irreducible k-points) and 14 min (12,546 irreducible k-points) on 32 vCPUs.", "Together these used 16 vCPU-hours."]}}